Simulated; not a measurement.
{"formula": "NH4NiPO4·6H2O", "space_group": "Pmn2_1", "property": "effective masses", "method": {"name": "r²SCAN+U+rVV10 without spin–orbit coupling or phonons, as the bare bands' conductivity masses, averaged over each edge's carriers at 300 K", "program": "The DFT code and BoltzTraP2 26.3.1"}, "notes": ["A carrier's mass is the harmonic mean over directions.", "The distance to the next band is the least at one k-point, among the states within 0.1 eV of the edge.", "A density-of-states mass is that of one band with both spins which would hold as many carriers.", "The moments are held in their order, which a real crystal may have lost at 300 K. Another order, even of nearly the same energy, can halve or double a heavy mass.", "Values are capped at 50 mₑ. A heavier mass is only rough, and the interpolation's noise can make it far too light.", "These masses can depend strongly on the U, and with the same U two codes differed by a quarter in one of our tests. Real carriers in such a crystal may hop as small polarons, which are left out.", "The remaining notes are on the crystal's structure and ground state.", "In our tests on oxides of divalent Mn or Ni, the gap in r²SCAN with a U was mostly too narrow, by up to 1.8 eV.", "r²SCAN+U+rVV10 can choose the wrong magnetic order, or give one to a crystal that really has none."], "caution": "Some of these results are doubtful; see the notes after them.", "structure": {"cell": {"a": 6.886, "b": 6.036, "c": 11.077}, "sites": [["N", "2a", 0, 0.1222, -0.0009], ["H", "2a", 0, 0.1415, 0.091], ["H", "2a", 0, 0.2731, 0.953], ["H", "2a", 0, 0.6825, 0.3942], ["H", "2a", 0, 0.7843, 0.5272], ["H", "4b", 0.1176, 0.5075, 0.2417], ["H", "4b", 0.1209, 0.0285, 0.9784], ["H", "4b", 0.1811, 0.6679, 0.9314], ["H", "4b", 0.1821, 0.8764, 0.7163], ["H", "4b", 0.1988, 0.2929, 0.5527], ["H", "4b", 0.2438, 0.8759, 0.23], ["Ni", "2a", 0, 0.1328, 0.3597], ["P", "2a", 0, 0.5002, 0.7325], ["O", "2a", 0, 0.4526, 0.2852], ["O", "2a", 0, 0.5203, 0.8714], ["O", "2a", 0, 0.7342, 0.6757], ["O", "2a", 0, 0.821, 0.4399], ["O", "4b", 0.1842, 0.3769, 0.6906], ["O", "4b", 0.2016, 0.0319, 0.2368], ["O", "4b", 0.2234, 0.231, 0.4705]], "relaxed_in": "r²SCAN+U+rVV10 (U = 2.4 eV on Ni)", "starting_structure": "a calculated one from the Materials Project"}, "values": {"electron_mass_mₑ": "over 50", "electron_masses_by_direction_mₑ": {"along b": 48, "along a": "over 50", "along c": "over 50"}, "electron_density_of_states_mass_mₑ": 14, "effective_density_of_conduction_states_at_300_K_per_cm3": 1.3e+21, "conduction_bottom_at": "Γ", "distance_to_the_next_conduction_band_of_its_spin_eV": 0.0, "distance_to_the_conduction_bottom_of_the_other_spin_eV": 0.25, "hole_mass_mₑ": 4.7, "hole_masses_by_direction_mₑ": {"along a": 2.7, "along b": 6.5, "along c": 8.8}, "hole_density_of_states_mass_mₑ": 2.8, "effective_density_of_valence_states_at_300_K_per_cm3": 1.2e+20, "valence_top_at": "Γ", "distance_to_the_next_valence_band_of_its_spin_eV": 0.0, "distance_to_the_valence_top_of_the_other_spin_eV": 0.26}, "ground_state": {"method": "r²SCAN+U+rVV10", "program": "dft", "energy_above_hull_meV_per_atom": 0, "magnetic_order": "ferromagnetic", "kind_of_order_is_decided_in_this_method": false}, "notes_on_the_results": {"notes": ["Electrons, whose edge lies at Γ: 48.2 mₑ along b, 62 along a and 200 along c, with a harmonic mean of 72. Their density-of-states mass, that of one band with both spins which would hold as many carriers as all their valleys do, is 13.9 mₑ. At the edge's own wavevector, the next band of its spin lies 0.01 eV higher. Among the states within 0.1 eV of the edge, that vertical distance falls to zero. The other spin's edge lies about 0.25 eV higher.", "The remaining notes are on the crystal's structure and ground state.", "The magnetic order is undecided, since the lowest states are too close to rank with confidence."], "on_the_method": {"known_error": "We have no test on magnets or on crystals of molecules or on bands as narrow as its electrons' and holes', whose masses depend strongly on the functional and the U, and whose real carriers often hop as small polarons."}}, "run_times": {"this_property": ["r²SCAN+U+rVV10 single point with band energies, 6 runs (58 atoms, 90 k-points, spin-polarised): from 34 s (bands at 1 k-point) to 5.9 min (bands at 320 k-points) on 16 vCPUs, summing to 17 min.", "BoltzTraP2, band interpolation and Boltzmann transport (58 atoms, 19 bands, 176 irreducible k-points): 7 s on 4 vCPUs (AMD EPYC).", "Together these used 4.6 vCPU-hours."]}}